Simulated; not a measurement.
{"formula": "KLi2LaBr6", "space_group": "R3", "property": "effective masses", "method": {"name": "r²SCAN+rVV10 without spin–orbit coupling or phonons, as the bare bands' conductivity masses, averaged over each edge's carriers at 300 K", "program": "The DFT code and BoltzTraP2 26.3.1"}, "notes": ["A carrier's mass is the harmonic mean over directions.", "The distance to the next band is the least at one k-point, among the states within 0.1 eV of the edge.", "Values are capped at 50 mₑ. A heavier mass is only rough, and the interpolation's noise can make it far too light.", "Coordinates of k are in the reciprocal axes of the conventional cell.", "The remaining notes are on the crystal's structure and ground state.", "The gap of a halide in r²SCAN+rVV10 is typically 25 to 35% too narrow, by our tests."], "caution": "Some of these results are doubtful; see the notes after them.", "values": {"electron_mass_mₑ": "over 50", "electron_masses_by_direction_mₑ": {"in the ab plane": "over 50", "along c": "over 50"}, "electron_density_of_states_mass_mₑ": 48, "effective_density_of_conduction_states_at_300_K_per_cm3": 8.3e+21, "conduction_bottom_at": "Γ", "distance_to_the_next_conduction_band_eV": 0.04, "hole_mass_mₑ": 5.8, "hole_masses_by_direction_mₑ": {"in the ab plane": 7.9, "along c": 3.7}, "hole_density_of_states_mass_mₑ": 9.0, "effective_density_of_valence_states_at_300_K_per_cm3": 6.8e+20, "valence_top_at": "Γ", "distance_to_the_next_valence_band_eV": 0.0}, "structure": {"cell": {"a": 7.303, "c": 19.095}, "sites": [["K", "3a", 0, 0, 0], ["Li", "3a", 0, 0, 0.2156], ["Li", "3a", 0, 0, 0.7211], ["La", "3a", 0, 0, 0.5202], ["Br", "9b", -0.0008, 0.3743, 0.4617], ["Br", "9b", 0.087, 0.7485, 0.2929]], "relaxed_in": "r²SCAN+rVV10", "starting_structure": "a calculated one from the Alexandria database"}, "ground_state": {"method": "r²SCAN+rVV10", "program": "dft", "energy_above_hull_meV_per_atom": 65, "magnetic_order": "none"}, "notes_on_the_results": {"notes": ["Electrons, whose edge lies at Γ: 1000 mₑ in the ab plane and 2500 along c, with a harmonic mean of 1300. Their density-of-states mass, with all bands and valleys, is 47.8 mₑ. At the edge's own wavevector, the next band lies 0.05 eV higher. Among the states within 0.1 eV of the edge, that vertical distance falls to about 0.04 eV.", "With spin–orbit coupling the conduction bottom is at a point near k = (0, 0, 0.75), so the electrons' masses may differ from these."], "on_the_method": {"known_error": "We have no test on bands as narrow as its electrons' and holes', whose masses depend strongly on the functional, and whose real carriers often hop as small polarons."}}, "run_times": {"this_property": ["r²SCAN+rVV10 single point with band energies, 5 runs (10 atoms, 50 k-points): from 12 s (bands at 40 k-points) to 44 s (bands at 320 k-points) on 16 vCPUs (Intel Xeon), summing to 2.1 min.", "r²SCAN+rVV10 single point with band energies, 2 runs (10 atoms, 50 k-points): 8 s (bands at 2 k-points) and 11 s (bands at 6 k-points) on 4 vCPUs (Intel Xeon).", "BoltzTraP2, band interpolation and Boltzmann transport (10 atoms, 15 bands, 549 irreducible k-points): 28 s on 4 vCPUs (Intel Xeon).", "Together these used 36 vCPU-minutes."]}}